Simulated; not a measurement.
{"formula": "NiRh4Ir2Pt2", "space_group": "C2/m", "property": "band gap", "method": {"name": "HSE06, without phonons or spin–orbit coupling", "program": "dft", "known_error": "In our tests HSE06 closed several narrow gaps, of up to 0.3 eV, and an optical one of 0.75 eV. A zero can also be false where the real crystal has a lower symmetry."}, "notes": ["The remaining notes are on the crystal's structure and ground state.", "r²SCAN can give a metal moments that are too large, or that the real one lacks, and can choose the wrong order."], "structure": {"cell": {"a": 11.446, "b": 3.817, "c": 6.041, "beta": 108.55}, "sites": [["Ni", "2a", 0, 0, 0], ["Rh", "4i", 0.2177, 0, 0.3248], ["Rh", "4i", 0.4442, 0, 0.6784], ["Ir", "4i", 0.3335, 0, 0.0025], ["Pt", "4i", 0.1111, 0, 0.6687]], "relaxed_in": "r²SCAN", "starting_structure": "a calculated one from the Alexandria database"}, "values": {"band_gap_eV": 0.0}, "ground_state": {"method": "r²SCAN", "program": "dft", "energy_above_hull_meV_per_atom": 57, "band_gap_eV": 0.0, "band_gap_with_spin_orbit_eV": 0.0, "magnetic_order": "antiferromagnetic"}, "run_times": {"this_property": ["HSE06 single point with band energies (18 atoms, 81 k-points, bands at 13 k-points, spin-polarised): 1.9 min on 32 vCPUs (AMD EPYC).", "HSE06 single point (18 atoms, 81 k-points, spin-polarised): 75 s on 16 vCPUs (AMD EPYC).", "Together these used 81 vCPU-minutes."]}}